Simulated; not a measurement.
{"formula": "Na2CdF4", "space_group": "Pbam", "property": "orbital make-up of the electronic states", "method": {"name": "r²SCAN, with Löwdin's projections of the states", "program": "our DFT code", "known_error": "In our tests on 61 crystals, our DFT code and VASP agreed within 0.05 eV on a centre and 1 point on a share nine times in ten, but another choice of orbitals often changes a share by 10 to 60% of itself, and typically moves a centre by 0.1 eV, or by 0.3 for an early metal's d and 0.7 for a metal's p."}, "notes": ["Our DFT code projects the states on free atoms' orbitals, made orthogonal by Löwdin's method, and our own script averages over energy, so counts and shares are approximate.", "A shell's centre is the mean energy of the middle 80% of its filled states, over all its element's atoms, and its marks are the means around their 10% and 90% points. Its count includes its share of the bonds, so a formally empty shell has one too.", "What a shell has below the lowest energy that is counted, as in the 2s bands of N, O and F, is left out, so its count can be short.", "In our tests against measurement (in arXiv:1505.05245 and arXiv:2007.11150), r²SCAN put the d states of Zn and Cd 1.6 to 3.2 eV too high.", "Energies are from the valence-band top, and states are counted down to −12 eV, or −17 for Cd 4d. A shell may have gaps between its marks, so its centre is a mean and needn't be a level. Weight in a distant band can pull a mark far out, and the centre too.", "The shares of the highest filled and the lowest empty state are means over any states that are degenerate with them. Those within 0.3 eV can differ, since a flatter band nearby can outweigh that state.", "The remaining notes are on the crystal's structure and ground state.", "The gap of a halide in r²SCAN is typically 25 to 35% too narrow, by our tests."], "caution": "Some of these results are doubtful; see the notes after them.", "structure": {"cell": {"a": 5.715, "b": 9.761, "c": 3.367}, "sites": [["Na", "4g", 0.0652, 0.3187, 0], ["Cd", "2b", 0, 0, 0.5], ["F", "4g", 0.2502, 0.54, 0], ["F", "4h", 0.1512, 0.7924, 0.5]], "relaxed_in": "r²SCAN", "starting_structure": "a calculated one, made by putting other elements into a structure from the Materials Project or the Crystallography Open Database and relaxing it with the learned potential PET-OMat"}, "values": {"filled_shells": {"Cd 4d": {"electrons_per_atom": 9.9, "centre_eV": -4.84, "lower_mark_eV": -5.4, "upper_mark_eV": -2.2}, "F 2p": {"electrons_per_atom": 5.8, "centre_eV": -1.56, "lower_mark_eV": -3.3, "upper_mark_eV": -0.5}}, "shares_within_0.3_eV_of_the_valence_band_top_percent": {"F 2p": 81, "Cd 4d": 18, "the rest": 1}, "shares_within_0.3_eV_of_the_conduction_band_bottom_percent": {"F 2p": 8, "the rest": 92}, "shares_of_the_highest_filled_state_percent": {"F 2p": 82, "Cd 4d": 18, "the rest": 1}, "shares_of_the_lowest_empty_state_percent": {"F 2p": 6, "the rest": 94}}, "ground_state": {"method": "r²SCAN", "program": "our DFT code", "energy_above_hull_meV_per_atom": 15, "magnetic_order": "none"}, "notes_on_the_results": {"notes": ["The rest of the states lies in shells that aren't named, such as most elements' outer s, or in no orbital, as between the atoms. At the conduction-band bottom it is so large that the named shells are a poor description. Most metals' empty p shells aren't projected on, so their neighbours' counts and shares take in part of that weight."]}, "run_times": {"this_property": ["Our DFT code, r²SCAN single point with density of states (14 atoms, 120 k-points, 1,020-point k-mesh for the density of states): 28 s on 16 vCPUs (Intel Xeon)."]}}